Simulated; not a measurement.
{"formula": "Hg2BeTe3", "space_group": "Cmc2_1", "property": "surface energy and band edges", "of": {"face": "(1 1 0)", "termination": "Te, with HgBeTe at 0.21 Å beneath it as cut"}, "method": {"name": "r²SCAN+rVV10 on a slab, with HSE06 for the band edges that are marked so", "program": "dft", "known_error": "In our tests on ten faces, ionisation energies were on average 0.4 eV off in HSE06 and 0.8 in r²SCAN, and up to 1.1 and 1.7 too low (MgO), and seven faces' affinities 0.3 and 0.4 eV off on average, and up to 0.9 and 1.2; the surface energy is untested."}, "notes": ["The cut breaks 3.7 Be–Te (2.44 Å) and 3.7 Hg–Te (2.84 Å) bonds per nm², for the two new faces together.", "The slab is bare and stoichiometric. A learned potential (PET-OMat) chose its cut and starting positions, from which r²SCAN+rVV10 relaxed it, with its middle held. A reconstruction may have been missed.", "The remaining notes are on the crystal's structure and ground state.", "Without spin–orbit coupling, a narrow gap in r²SCAN+rVV10 of a compound of Sb, Te, Hg or Tl can be too wide as well as too narrow.", "With spin–orbit coupling a gap in r²SCAN+rVV10 is usually too narrow, so it needn't be nearer the real one than the gap without."], "structure": {"cell": {"a": 13.102, "b": 7.596, "c": 7.195}, "sites": [["Hg", "8b", 0.1584, 0.1696, 0], ["Be", "4a", 0, 0.3459, 0.494], ["Te", "4a", 0, 0.3686, 0.8377], ["Te", "8b", 0.1506, 0.1866, 0.391]], "relaxed_in": "r²SCAN+rVV10", "starting_structure": "a calculated one from the Open Quantum Materials Database", "slab": {"atoms": 36, "thickness_A": 19.7, "surface_cell": {"a": 7.19, "b": 7.57, "gamma": 90.0}}}, "values": {"surface_energy_J_per_m2": 0.32, "ionisation_energy_eV": 5.1, "electron_affinity_eV": 4.29, "ionisation_energy_hse06_eV": 5.31, "electron_affinity_hse06_eV": 4.09, "gap_at_face_eV": 0.81, "tensile_surface_stress_averaged_over_directions_N_per_m": 0.2, "outer_atoms_move_out_from_slab_middle_A": {"Te": 0.11}}, "ground_state": {"method": "r²SCAN+rVV10", "program": "dft", "energy_above_hull_meV_per_atom": 13, "magnetic_order": "none"}, "notes_on_the_results": {"notes": ["The values leave out spin–orbit coupling, which takes the crystal's gap from 0.81 to 0.56 eV, and can move both band edges.", "Another cut of this face gives 0.3 J/m², as the mean of its two sides."]}, "run_times": {"this_property": ["The learned potential PET-OMat, first guess at the structure, which DFT may not use (12 atoms): 10 s on 4 vCPUs (AMD EPYC).", "The learned potential PET-OMat, screening and relaxations of candidate slabs, 3 runs (at most 128 atoms): from 80 s (1 face) to 6.6 min (12 faces) on 16 vCPUs (AMD EPYC), summing to 9.4 min.", "r²SCAN+rVV10 relaxation in a fixed cell, 8 runs (cell with vacuum): from 45 s (24 atoms, 12 k-points, 6 steps) to 2.1 min (60 atoms, 8 k-points, 6 steps) on 16 vCPUs, summing to 9.1 min.", "r²SCAN+rVV10 single point, 12 runs (cell with vacuum): from 16 s (24 atoms, 9 k-points) to 1.7 min (60 atoms, 12 k-points) on 16 vCPUs, summing to 7.2 min.", "r²SCAN+rVV10 single point, 4 runs: from 36 s (12 atoms, 108 k-points) to 50 s (24 atoms, 9 k-points, cell with vacuum) on 4 vCPUs (AMD EPYC), summing to 3.0 min.", "r²SCAN+rVV10 single point with band energies, 4 runs (cell with vacuum): from 61 s (36 atoms, 16 k-points, bands at 16 k-points) to 2.4 min (60 atoms, 12 k-points, bands at 14 k-points) on 16 vCPUs (AMD EPYC), summing to 6.1 min.", "r²SCAN+rVV10 single point with band energies, 2 runs (12 atoms, bands at 1 k-point): 21 s (48 k-points) and 23 s (64 k-points) on 4 vCPUs (AMD EPYC).", "HSE06 single point with band energies (12 atoms, 48 k-points, bands at 1 k-point): 55 s on 16 vCPUs (AMD EPYC).", "HSE06 single point, 4 runs (cell with vacuum): from 10 min (24 atoms, 9 k-points) to 26 min (36 atoms, 6 k-points) on 16 vCPUs, summing to 61 min.", "Together these used 25 vCPU-hours.", "These runs were for 4 cuts of its faces together."]}}